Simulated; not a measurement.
{"formula": "Fe2CoGe", "space_group": "F-43m", "property": "magnetocrystalline anisotropy and orbital moments", "method": {"name": "r²SCAN with spin–orbit coupling, by second variation with a local stand-in for r²SCAN's exchange–correlation kernel in the spins' response", "program": "dft", "known_error": "We haven't tested its orbital moments against measurements."}, "notes": ["Orbital moments are means over a site's atoms, within atomic spheres, in second variation, and positive where parallel to the atom's spin.", "The finest k-mesh has 729 points, with 39 empty bands and a smearing of 0.1 eV.", "An element's sites are numbered as they come in the structure.", "The remaining notes are on the crystal's structure and ground state.", "r²SCAN puts the magnetic metals Cr, Fe and Co too low in energy beside many of their compounds, so one that has been made can seem unstable, most of all where that element is among its competing phases.", "r²SCAN can give a metal moments that are too large, or that the real one lacks, and can choose the wrong order."], "structure": {"cell": {"a": 5.692}, "sites": [["Fe", "4a", 0, 0, 0], ["Fe", "4c", 0.25, 0.25, 0.25], ["Co", "4b", 0.5, 0.5, 0.5], ["Ge", "4d", 0.75, 0.75, 0.75]], "relaxed_in": "r²SCAN", "starting_structure": "a calculated one from the Materials Cloud three-dimensional crystals database, as copied in the data set Massive Atomic Diversity"}, "values": {"anisotropy_constant_MJ_per_m3": null, "spin_magnetisation_T": 1.5, "orbital_moments_μB": {"spins along a": {"Fe1": 0.034, "Fe2": 0.037, "Co": 0.046}}}, "measured": ["Measured: saturation moment per atom 1.35 μB (polycrystal, 5 K, SQUID magnetometry at 5 T).", "Measured: saturation moment per atom 1.25 μB (polycrystal, 5 K, SQUID magnetometry at 5 T)."], "ground_state": {"method": "r²SCAN", "program": "dft", "energy_above_hull_meV_per_atom": 47, "magnetic_order": "ferromagnetic"}, "notes_on_the_results": {"notes": ["Spin–orbit coupling is added to the collinear state by second variation. In r²SCAN the spin moments within atomic spheres are Fe1 2.04, Fe2 2.85, Co 1.35, Ge −0.04 μB.", "The crystal and its order are cubic, so to second order in the coupling no direction is favoured. The fourth-order constant that is left isn't calculated. In a metal it is usually some hundredths of a MJ/m³, but can be much more where an atom has a large orbital moment."]}, "run_times": {"this_property": ["r²SCAN single point with force-theorem magnetic anisotropy (4 atoms, 9×9×9 k-mesh, spin-polarised): 11 s on 4 vCPUs (AMD EPYC)."]}}